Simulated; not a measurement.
{"formula": "MoO(PO4)", "space_group": "P4/n", "property": "Raman spectrum", "method": {"name": "harmonic modes at Γ, from force constants by displacements in r²SCAN+U+rVV10", "program": "The DFT code, with our own scripts for the modes and their symmetries", "known_error": "In our tests on 11 magnets with a gap, ten of them with a U, half of 62 measured Raman lines were met within 1.2%, and nine in ten within 3.8%."}, "notes": ["Only a few kinds of bond are examined in naming a mode's motion, so it may also stretch others.", "At third order the DFT code takes a magnet only in a GGA without a U, whose gap is usually far too narrow, and the response may then be several times too large.", "Scattering by magnons is left out.", "The remaining notes are on the crystal's structure and ground state.", "r²SCAN+U+rVV10 can choose the wrong magnetic order, or give one to a crystal that really has none.", "A U can give moments to a compound with one d electron that really has none, as it does the metal SrVO₃, and VO₂, whose ions really pair."], "caution": "The crystal's structure or ground state is in some doubt; see the notes after the results.", "structure": {"origin_choice": 2, "cell": {"a": 6.181, "c": 4.162}, "sites": [["Mo", "2c", 0.25, 0.25, 0.3081], ["P", "2a", 0.25, 0.75, 0], ["O", "2c", 0.25, 0.25, 0.7127], ["O", "8g", 0.0578, 0.6863, 0.788]], "relaxed_in": "r²SCAN+U+rVV10 (U = 2.7 eV on Mo)", "starting_structure": "a calculated one from the Materials Project"}, "values": {"lines_allowed_by_symmetry": 15, "strongest_line_cm-1": null, "strongest_line_percent_of_area": null, "strongest_line_efficiency_1e-9_per_cm_per_sr": null, "total_efficiency_1e-9_per_cm_per_sr": null, "lines": [{"frequency_cm-1": 133, "symmetry": "Eg", "kinetic_energy_and_motion": "Mo 55%, O 38%"}, {"frequency_cm-1": 152, "symmetry": "Ag", "kinetic_energy_and_motion": "Mo 70%, O 30%"}, {"frequency_cm-1": 182, "symmetry": "Bg", "kinetic_energy_and_motion": "O 71%, P 29%"}, {"frequency_cm-1": 216, "symmetry": "Eg", "kinetic_energy_and_motion": "O 92%"}, {"frequency_cm-1": 249, "symmetry": "Ag", "kinetic_energy_and_motion": "O 83%, Mo 17%"}, {"frequency_cm-1": 297, "symmetry": "Eg", "kinetic_energy_and_motion": "O 79%"}, {"frequency_cm-1": 355, "symmetry": "Eg", "kinetic_energy_and_motion": "O 72%, Mo 20%"}, {"frequency_cm-1": 442, "symmetry": "Bg", "kinetic_energy_and_motion": "O 94%"}, {"frequency_cm-1": 455, "symmetry": "Ag", "kinetic_energy_and_motion": "O 100%"}, {"frequency_cm-1": 603, "symmetry": "Bg", "kinetic_energy_and_motion": "O 67%, P 33%"}, {"frequency_cm-1": 621, "symmetry": "Eg", "kinetic_energy_and_motion": "O 60%, P 27%"}, {"frequency_cm-1": 917, "symmetry": "Ag", "kinetic_energy_and_motion": "O 87%"}, {"frequency_cm-1": 1014, "symmetry": "Eg", "kinetic_energy_and_motion": "O 60%, P 40%; stretches P–O"}, {"frequency_cm-1": 1022, "symmetry": "Bg", "kinetic_energy_and_motion": "O 69%, P 31%; stretches P–O"}, {"frequency_cm-1": 1073, "symmetry": "Ag", "kinetic_energy_and_motion": "O 100%; stretches P–O"}], "optical_modes_by_where_symmetry_allows_them": {"Raman": "5Ag + 4Bg + 6Eg", "infrared": "5Au + 5Eu", "neither Raman nor infrared": "3Bu"}}, "ground_state": {"method": "r²SCAN+U+rVV10", "program": "dft", "energy_above_hull_meV_per_atom": 0, "magnetic_order": "ferromagnetic", "kind_of_order_is_decided_in_this_method": false}, "notes_on_the_results": {"notes": ["The run for the Raman lines' strengths gave no result.", "A separate calculation of its harmonic spectrum, by frozen waves, found no imaginary mode at its own wavevectors.", "The remaining notes are on the crystal's structure and ground state.", "The magnetic order is undecided, since the lowest states are too close to rank with confidence.", "The gap depends on the order: in r²SCAN+U+rVV10 and on the same k-points, another state, with opposed spins and no net moment, has a gap that is 0.25 eV wider.", "The gap in r²SCAN+U+rVV10 may be too narrow, but a U on Mo or W can also open a gap in a crystal that is really a metal."]}, "run_times": {"this_property": ["r²SCAN+U+rVV10 finite-difference Γ-point phonons with their ground state (14 atoms, 90 k-points, spin-polarised): 3.0 min on 4 vCPUs (AMD EPYC 9R45).", "PBEsol single point (14 atoms, 54 k-points, spin-polarised): 6 s on 4 vCPUs (AMD EPYC).", "PBEsol DFPT Raman tensors and χ⁽²⁾ with their ground state (14 atoms, 96 k-points, 288-point k-mesh for the field's response in a reduced basis, spin-polarised): 8.2 min on 16 vCPUs (AMD EPYC).", "Together these used 2.4 vCPU-hours."]}}